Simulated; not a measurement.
{"formula": "SrVO3", "space_group": "P2_1/m", "property": "phonon spectrum", "method": {"name": "harmonic phonons by finite displacements in r²SCAN+U", "program": "The DFT code for the forces and phonopy 4.13 for the interpolation, with our own scripts for the force constants and sums", "known_error": "In our tests of r²SCAN on magnetic insulators, mostly with a U, the highest optical frequency at Γ, without any longitudinal shift, was typically 1% from the measured one and at worst 35% (17 crystals), and the entropy, which lacks the spins' part, up to 22% too low (4)."}, "notes": ["The force constants are from frozen waves at 8 distinct wavevectors, on a superlattice that is at least 8 Å across.", "The LO–TO splitting is from Born charges and ε∞ found by perturbation theory with PBEsol+U, on the crystal as relaxed in PBEsol+U, with a U of 2.4 eV on V, so the longitudinal modes and the highest frequency are less sure than the rest.", "The optical frequencies at Γ are without the shift of the longitudinal modes.", "On a superlattice under 10 Å across the displacements may be off by 5% or more, since it has few of the long waves on which they rest.", "The sums over the modes are given whether or not the crystal survives to each temperature, and leave out anharmonicity, thermal expansion and the spins' part.", "An instability between the calculated wavevectors could be missed, as could a weak one to a uniform strain.", "The Debye temperature is that of a Debye spectrum with the same mean frequency, and can lie far from the usual one, which rests on the sound waves.", "The dispersion's lines are in the reciprocal axes of the conventional cell, and run from Γ up to the wave that doubles the primitive cell. A point with * is interpolated, which is least sure for the lowest branches, and can make a real mode imaginary. At ζ = 0 the longitudinal modes have their shift for that direction. On a superlattice under 10 Å across, a low mode with * can be off by half or more, as one was in our test of HfVGe.", "Wavevectors q are in the reciprocal axes of the conventional cell.", "The remaining notes are on the crystal's structure and ground state.", "r²SCAN+U can choose the wrong magnetic order, or give one to a crystal that really has none.", "A U can give moments to a compound with one d electron that really has none, as it does the metal SrVO₃, and VO₂, whose ions really pair."], "caution": "The crystal's structure or ground state is in some doubt; see the notes after the results.", "values": {"has_imaginary_modes": false, "highest_frequency_cm-1": 877, "optical_frequencies_at_gamma_cm-1": [100, 116, 131, 132, 149, 161, 166, 208, 213, 238, 271, 273, 294, 300, 326, 334, 347, 400, 404, 416, 562, 598, 642, 664, 693, 746, 818], "highest_longitudinal_frequency_at_gamma_cm-1": 865, "frequencies_at_zone_boundary_cm-1": {"q = (0, 0, 1/2)": [45, 55, 85, 101, 124, 124, 138, 152, 159, 181, 194, 207, 242, 280, 287, 294, 297, 328, 337, 345, 387, 406, 407, 561, 598, 655, 704, 732, 797, 816], "q = (1/2, 0, 1/2)": [64, 95, 111, 115, 117, 120, 129, 130, 159, 169, 202, 220, 247, 274, 275, 303, 315, 316, 332, 333, 380, 410, 411, 562, 598, 670, 696, 791, 798, 834], "q = (1/2, 0, 0)": [74, 103, 103, 118, 119, 125, 127, 156, 169, 169, 201, 211, 250, 278, 282, 291, 293, 324, 330, 336, 400, 410, 412, 562, 598, 664, 683, 742, 827, 877], "q = (0, 1/2, 0)": [79, 79, 109, 109, 152, 152, 184, 184, 189, 189, 194, 194, 277, 277, 310, 310, 329, 329, 389, 389, 397, 397, 564, 564, 644, 644, 672, 672, 771, 771], "q = (1/2, 1/2, 1/2)": [81, 81, 108, 108, 143, 143, 163, 163, 193, 193, 210, 210, 273, 273, 303, 303, 328, 328, 348, 348, 428, 428, 552, 552, 646, 646, 698, 698, 772, 772], "q = (1/2, 1/2, 0)": [92, 92, 124, 124, 132, 132, 162, 162, 190, 190, 211, 211, 272, 272, 305, 305, 326, 326, 360, 360, 418, 418, 548, 548, 643, 643, 713, 713, 772, 772], "q = (0, 1/2, 1/2)": [93, 93, 120, 120, 148, 148, 177, 177, 182, 182, 210, 210, 281, 281, 305, 305, 330, 330, 372, 372, 397, 397, 549, 549, 651, 651, 688, 688, 773, 773]}, "dispersion_cm-1": {"(ζ, 0, 0)": {"ζ = 0": [0, 0, 0, 100, 116, 131, 133, 149, 166, 208, 208, 234, 238, 271, 273, 300, 301, 326, 334, 347, 400, 404, 420, 562, 598, 664, 693, 738, 818, 867], "ζ = 1/4*": [47, 61, 82, 109, 121, 122, 139, 141, 157, 201, 205, 225, 245, 269, 275, 297, 304, 324, 334, 339, 402, 408, 412, 562, 598, 664, 688, 741, 823, 872], "ζ = 1/2": [74, 103, 103, 118, 119, 125, 127, 156, 169, 169, 201, 211, 250, 278, 282, 291, 293, 324, 330, 336, 400, 410, 412, 562, 598, 664, 683, 742, 827, 877]}, "(0, ζ, 0)": {"ζ = 0": [0, 0, 0, 100, 116, 131, 132, 149, 161, 166, 208, 213, 238, 273, 294, 300, 324, 326, 347, 384, 400, 416, 562, 576, 598, 642, 664, 693, 746, 818], "ζ = 1/4*": [61, 80, 103, 108, 121, 131, 161, 162, 171, 187, 202, 240, 248, 261, 293, 307, 312, 357, 360, 377, 396, 412, 565, 566, 619, 650, 660, 686, 750, 802], "ζ = 1/2": [79, 79, 109, 109, 152, 152, 184, 184, 189, 189, 194, 194, 277, 277, 310, 310, 329, 329, 389, 389, 397, 397, 564, 564, 644, 644, 672, 672, 771, 771]}, "(0, 0, ζ)": {"ζ = 0": [0, 0, 0, 100, 116, 131, 140, 149, 166, 200, 208, 214, 238, 271, 273, 300, 305, 326, 334, 347, 400, 404, 416, 562, 598, 659, 693, 713, 800, 818], "ζ = 1/4*": [26, 36, 73, 95, 110, 133, 139, 151, 166, 187, 204, 207, 242, 274, 281, 295, 303, 328, 336, 346, 393, 405, 411, 562, 598, 656, 700, 721, 799, 817], "ζ = 1/2": [45, 55, 85, 101, 124, 124, 138, 152, 159, 181, 194, 207, 242, 280, 287, 294, 297, 328, 337, 345, 387, 406, 407, 561, 598, 655, 704, 732, 797, 816]}}, "density_of_states": {"bin_width_cm-1": 50, "percent_of_modes": [1, 7, 14, 11, 8, 8, 13, 7, 5, 1, 1, 4, 3, 7, 2, 5, 2, 0]}, "mean_frequency_cm-1": 345, "mean_frequency_by_element_cm-1": {"Sr": 134, "V": 339, "O": 417}, "debye_temperature_of_the_mean_frequency_K": 661, "widest_gap_cm-1": 22, "branch_groups": [{"branches": 24, "range_cm-1": [0, 576], "kinetic_energy_percent": {"O": 55, "Sr": 25, "V": 20}}, {"branches": 6, "range_cm-1": [598, 877], "kinetic_energy_percent": {"O": 79, "V": 20}}], "zero_point_energy_meV_per_atom": 64.1, "vibrational_free_energy_meV_per_atom": {"50 K": 64, "100 K": 62, "200 K": 52, "298 K": 34, "600 K": -58, "1000 K": -235}, "vibrational_entropy_J_per_K_mol_atoms": {"50 K": 1.5, "100 K": 5.6, "200 K": 14.1, "298 K": 21.1, "600 K": 36.2, "1000 K": 48.3}, "isochoric_heat_capacity_J_per_K_mol_atoms": {"50 K": 3.4, "100 K": 8.9, "200 K": 15.8, "298 K": 19.3, "600 K": 23.1, "1000 K": 24.3}, "isochoric_specific_heat_at_298_K_J_per_g_K": 0.518, "mean_on_site_force_constant_N_per_m": {"Sr": 112, "V": 476, "O": 206}, "rms_displacement_along_one_axis_at_298_K_Å": {"Sr": 0.091, "V": 0.076, "O": 0.098}, "rms_displacement_along_one_axis_at_0_K_Å": {"Sr": 0.041, "V": 0.039, "O": 0.06}, "rms_displacement_by_axis_at_298_K_Å": {"Sr": {"a": 0.1, "b": 0.078, "c": 0.093}, "V": {"a": 0.08, "b": 0.069, "c": 0.078}, "O": {"a": 0.103, "b": 0.083, "c": 0.104}}}, "structure": {"cell": {"a": 5.842, "b": 4.006, "c": 6.907, "beta": 110.38}, "sites": [["Sr", "2e", 0.0145, 0.25, 0.2623], ["V", "2e", 0.4976, 0.25, 0.8392], ["O", "2e", 0.2082, 0.25, 0.6437], ["O", "2e", 0.5169, 0.25, 0.1178], ["O", "2e", 0.7943, 0.25, 0.8355]], "relaxed_in": "r²SCAN+U (U = 1 eV on V)", "starting_structure": "a calculated one from the Open Quantum Materials Database"}, "ground_state": {"method": "r²SCAN+U", "program": "dft", "energy_above_hull_meV_per_atom": 24, "magnetic_order": "ferromagnetic", "kind_of_order_is_decided_in_this_method": false}, "notes_on_the_results": {"notes": ["The zone's boundary is listed only where a wave doubles the cell. The softest mode there has 43% of its kinetic energy on Sr, 31% on V and 26% on O, and moves the atoms mostly along a.", "The forces are those of its calculated ferromagnetic order at 0 K.", "The remaining notes are on the crystal's structure and ground state.", "The crystal lies 24 meV per atom above another structure of this formula, one built by analogy with a form of CaVO₃, in space group Cmmm.", "Another structure of this formula, a measured one (COD 1512117) in space group Pm-3m, lies 12 meV per atom below the crystal.", "The magnetic order is undecided, since the lowest states are too close to rank with confidence.", "The gap depends on the order: in r²SCAN+U and on the same k-points, another state, with opposed spins and no net moment, has a gap that is 0.08 eV wider."]}, "run_times": {"this_property": ["r²SCAN+U single point (10 atoms, 192 k-points, spin-polarised): 32 s on 4 vCPUs (AMD EPYC).", "r²SCAN+U single point, 82 runs (spin-polarised): from 12 s (10 atoms, 192 k-points) to 63 s (20 atoms, 96 k-points) on 16 vCPUs (AMD EPYC), summing to 51 min.", "PBEsol+U single point, 5 runs (10 atoms, spin-polarised): from 6 s (36 k-points, light settings) to 20 s (240 k-points) on 4 vCPUs (AMD EPYC), summing to 53 s.", "PBEsol+U search for the lowest filling of the orbitals, 2 runs (10 atoms, spin-polarised, light settings): 5 s (16 k-points) and 8 s (18 k-points) on 4 vCPUs (AMD EPYC).", "PBEsol+U relaxation (10 atoms, 72 k-points, spin-polarised, 7 steps): 20 s on 4 vCPUs (AMD EPYC).", "PBEsol+U single point with band energies (10 atoms, 240 k-points, bands at 130 k-points, spin-polarised): 13 s on 16 vCPUs (AMD EPYC).", "PBEsol+U single point with band energies (10 atoms, 240 k-points, bands at 15 k-points, spin-polarised): 18 s on 4 vCPUs (AMD EPYC).", "PBEsol+U DFPT permittivity and Born charges with their ground state (10 atoms, 168 k-points, 448-point k-mesh for the field's response in a reduced basis, 840-point k-mesh for the sum of the electric susceptibility, spin-polarised): 3.0 min on 16 vCPUs (AMD EPYC).", "phonopy, phonon spectrum and thermal properties from given force constants (10 atoms): 3 s on 4 vCPUs (AMD EPYC).", "phonopy, phonon density of states from given force constants (10 atoms): 2 s on 4 vCPUs (AMD EPYC).", "phonopy, phonon dispersion from given force constants (10 atoms): 1 s on 4 vCPUs (AMD EPYC).", "Together these used 15 vCPU-hours."]}}